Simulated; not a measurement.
{"formula": "ScMg", "space_group": "Pm-3m", "property": "barrier to an atom's migration", "of": {"atom": "Mg", "mechanism": "interstitial", "path": "the easiest"}, "method": {"name": "r²SCAN in a supercell, on paths from nudged elastic bands in the learned potential PET-OMat", "program": "The DFT code, with UPET 0.3.1 and ASE 3.30 for the paths", "known_error": ""}, "notes": ["The barrier is the least energy, above the lowest form of one isolated interstitial, at which the hops that were found join into an endless path. The energy to make the interstitial, its binding to other defects, and zero-point motion are left out.", "The supercell has 64 atoms and repeats every 12.5 Å, with the crystal's lattice held. The interstitial is neutral, since the crystal is a metal.", "Each energy has its own size correction, for the strain between the defect and its periodic copies, which the potential finds in a cell of 256 atoms.", "PET-OMat takes no spins as input, and learned mostly from parallel ones.", "The search follows a limited number of forms and hops, and can miss a lower path.", "Fixed settings of the search for hops, unless a run says otherwise: BFGS relaxes the defect's forms to 0.015 eV/Å or for 150 steps, whichever comes first. Each hop is first relaxed halfway along, in up to 5 of the roomiest ways past the atoms in between. Only hops that may bear on a barrier, and a few more, get a band, by one of those ways. Another way gets one only if its middle lies below that band's top, so a lower way can be missed. A band starts with 5 to 9 images between its ends, and has springs of 1 eV/Å² and the improved tangent. FIRE moves it to 0.3 eV/Å or for 25 steps, and then, with its top image climbing and looser limits for the others, to 0.04 eV/Å or for 80 steps. A band that passes a resting place is split there. A top image that hasn't settled is then moved on its own, by BFGS. A hop is given up if its ends relax to other places, if over 0.12 eV/Å is left on its top image, or if an atom jumps over 2.2 Å between images. In a larger cell BFGS relaxes each form and saddle to 0.01 eV/Å or for 110 steps, with a saddle kept from moving along its unstable mode, or along its band if none is found. It counts as lost there if its fastest atom's distance to one of its 4 nearest neighbours changes by over 0.3 Å. Any band still running 120 minutes into the search is stopped, and so is any relaxation at 180 minutes.", "Fixed settings of the denser bands in PET-OMat: up to 12 hops that still have no saddle, and may decide the easiest path or the barrier that was asked for, get such bands from two starts, and keep the lower. Those have 7 to 35 images between their ends, whatever number the run has set, and springs of 5 eV/Å². FIRE moves them whole for up to 250 steps, and only then do their top images climb, by BFGS. They are given up 220 minutes into the search, and in this potential the search's other two limits on time are 180 minutes longer than usual.", "Fixed settings of DFT's correction of a hop: it takes up to 10 quasi-Newton steps, which start from the potential's force constants and move no atom over 0.2 Å. They end once the next is predicted to change the energy by under 0.02 eV, or 0.06 after the last that is allowed, and that change is added. A saddle whose first forces reach 0.15 eV/Å (rms) is also tested by a step off it, if any step is left."], "caution": "Some of these results are doubtful; see the notes after them.", "values": {"barrier_eV": 0.16, "path_crosses_the_crystal": "in the bc plane", "hops_calculated_in_DFT": [{"between": "form A and form B", "atoms_move_by_Å": [1.21, 0.91], "saddle_above_the_lowest_form_eV": 0.16}], "energy_above_the_lowest_form_eV": {"form A": 0.0, "form B": 0.07}, "neighbours_of_the_atom_that_moves_farthest": {"at_the_limiting_saddle": "1 Mg at 2.51 Å and 6 Sc at 2.84 to 3.30 Å", "nearest_other_atom_there": "Mg at 3.07 Å"}, "size_correction_in_the_barrier_eV": 0.09, "by_the_learned_potential_alone": {"barrier_eV": 0.19, "energies_along_the_limiting_hop_without_size_correction_eV": [0.0, 0.01, 0.04, 0.08, 0.1, 0.06, 0.0], "limiting_hop_bows_by_Å": 0.1}}, "structure": {"cell": {"a": 3.598}, "sites": [["Sc", "1a", 0, 0, 0], ["Mg", "1b", 0.5, 0.5, 0.5]], "relaxed_in": "r²SCAN", "starting_structure": "a calculated one from the Materials Project"}, "ground_state": {"method": "r²SCAN", "program": "dft", "energy_above_hull_meV_per_atom": 0, "magnetic_order": "antiferromagnetic", "kind_of_order_is_decided_in_this_method": false}, "notes_on_the_results": {"notes": ["The potential's own figures, the hops' lengths, the neighbours at the saddle and the size corrections come from structures that the learned potential PET-OMat relaxed and DFT didn't. The potential was trained on PBE.", "As the potential relaxes it, without DFT, the interstitial can rest in several forms. Form A is a pair of Mg atoms 2.43 Å apart, in place of one on a site of Mg. Form B, which is 0.09 eV higher, is at (0.00, 0.26, 0.50), with 2 Mg at 2.53 Å and 2 Sc at 2.63 Å.", "For the lowest interstitial, the limiting saddle and the other form, DFT's energy is that of a structure which the potential relaxed and DFT didn't, since DFT's forces on it were already small.", "The supercell's net moment is 0.0 μB with the interstitial at rest, and 0.7 at the saddle. Each was started from one pattern of spins, and other states of the spins or orbitals, which weren't searched, could shift the barrier.", "On the potential's interstitial and saddle, r²SCAN found forces of 0.03 eV/Å (rms), for which the change from relaxing, under 0.02 eV, was only estimated.", "Of 6 candidate hops, the potential has a finished band for 3. The search dropped 1 of the 6 beforehand, for lying over about 5 eV halfway or for sliding to another resting place. Those with no finished band include one from form B to form B, of 1.23 Å along ⟨110⟩, whose roughly relaxed middle lies at 0.14 eV.", "No barrier is given for all three directions, since the search in the learned potential failed to reach the saddle of a hop that may decide the barrier.", "In the supercell the potential has 0.10 eV for the saddle that limits its own easiest path, and on the same structures, with no atom moved, a second potential, MACE-MPA-0, has 0.06 eV.", "The remaining notes are on the crystal's structure and ground state.", "The magnetic order is undecided, since the lowest states are too close to rank with confidence. DFT often gives a metal weak moments that the real one lacks, so this one's may not be real.", "In its magnetic order, a distortion strains the crystal by up to 0.8%, which is averaged out in the structure that is given."]}, "run_times": {"this_property": ["The learned potential PET-OMat, relaxations and nudged elastic bands for an interstitial's hops, then single points of the smaller cell in MACE-MPA-0 (65 atoms, at least 3 paths, minima and saddles relaxed again with 257 atoms): 2.9 min on 16 vCPUs (AMD EPYC).", "The learned potential PET-OMat, finite-difference Hessian to precondition DFT's steps, 3 runs (65 atoms): 31 to 33 s each on 4 vCPUs (AMD EPYC), summing to 97 s.", "r²SCAN single point, 3 runs (65 atoms, 32 k-points, spin-polarised): 4.7 to 32 min each on 16 vCPUs (AMD EPYC), summing to 41 min.", "Together these used 12 vCPU-hours."]}}